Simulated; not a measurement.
{"formula": "RbLiAc2S4", "space_group": "Cmcm", "property": "electric field gradients and quadrupole couplings", "method": {"name": "r²SCAN+rVV10", "program": "dft", "known_error": "In our tests on 74 crystals, 83 quadrupole couplings of various elements lay typically 10% from the measured ones, and within 25% four times in five, though small ones can be far off."}, "notes": ["The gradients are for atoms at rest. Vzz is the tensor's principal value of largest size. A coupling is the size of eQVzz/h, for the isotope's tabulated quadrupole moment Q (Stone, IAEA, INDC(NDS)-0833, 2021). A site's number counts its element's sites in the structure's order.", "We haven't compared a gradient at Ac with measurement, so the known error doesn't cover it.", "The values leave out spin–orbit coupling.", "The remaining notes are on the crystal's structure and ground state.", "The gap in r²SCAN+rVV10 is typically 20 to 30% too narrow, by our tests."], "caution": "Some of these results are doubtful; see the notes after them.", "values": {"sites": {"Rb": {"Vzz_1e21_V_per_m2": 1.35, "asymmetry": 0.93, "isotope": "87Rb", "quadrupole_coupling_size_MHz": 4.37, "highest_NQR_line_MHz": 2.48}, "Li": {"Vzz_1e21_V_per_m2": -0.041, "asymmetry": 0.18, "Vzz_axis": "along a", "isotope": "7Li", "quadrupole_coupling_size_MHz": 0.039, "highest_NQR_line_MHz": 0.02}, "Ac": {"Vzz_1e21_V_per_m2": 7.33, "asymmetry": 0.34}, "S1": {"Vzz_1e21_V_per_m2": -1.11, "asymmetry": 0.32, "isotope": "33S", "quadrupole_coupling_size_MHz": 1.86, "highest_NQR_line_MHz": 0.947}, "S2": {"Vzz_1e21_V_per_m2": -2.19, "asymmetry": 0.76, "isotope": "33S", "quadrupole_coupling_size_MHz": 3.67, "highest_NQR_line_MHz": 2.0}, "S3": {"Vzz_1e21_V_per_m2": -0.69, "asymmetry": 0.85, "isotope": "33S", "quadrupole_coupling_size_MHz": 1.16, "highest_NQR_line_MHz": 0.644}}}, "structure": {"cell": {"a": 4.367, "b": 14.518, "c": 14.778}, "sites": [["Rb", "4c", 0, 0.1058, 0.25], ["Li", "4c", 0, 0.8329, 0.25], ["Ac", "8f", 0, 0.3665, 0.06], ["S", "4a", 0, 0, 0], ["S", "4c", 0, 0.4214, 0.25], ["S", "8f", 0, 0.2603, 0.6127]], "relaxed_in": "r²SCAN+rVV10", "starting_structure": "a calculated one from the Alexandria database"}, "ground_state": {"method": "r²SCAN+rVV10", "program": "dft", "energy_above_hull_meV_per_atom": 26, "magnetic_order": "none"}, "notes_on_the_results": {"notes": ["Where the asymmetry is near 1, Vzz's sign and axis say little."]}, "run_times": {"this_property": ["r²SCAN+rVV10 single point with electric field gradients (16 atoms, 80 k-points): 76 s on 4 vCPUs (Intel Xeon)."]}}